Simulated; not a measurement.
{"formula": "La4ZnSe3", "space_group": "I4/mmm", "property": "plasma frequency and Fermi velocity", "method": {"name": "r²SCAN+rVV10", "program": "The DFT code and BoltzTraP2 26.3.1", "known_error": "In our tests on 28 metals, its plasma frequencies missed the measured ones by 13% in the median and were mostly too high, most of all in the magnets Fe and FeSn, at 1.7 and 2.6 times the measured."}, "notes": ["BoltzTraP2 interpolated the bands from 4641 irreducible k-points. The sums over the Fermi surface are at 300 K, without spin–orbit coupling. The plasma frequency is Drude's, unscreened. All electrons are taken to have one mean free path λ, which isn't calculated. Correlations that make electrons heavier are left out."], "structure": {"cell": {"a": 6.113, "c": 12.249}, "sites": [["La", "4c", 0, 0.5, 0], ["La", "4e", 0, 0, 0.2523], ["Zn", "2a", 0, 0, 0], ["Se", "2b", 0, 0, 0.5], ["Se", "4d", 0, 0.5, 0.25]], "relaxed_in": "r²SCAN+rVV10", "starting_structure": "a calculated one from the Alexandria database"}, "values": {"plasma_frequency_eV": 2.23, "rms_fermi_velocity_1e5_m_per_s": 3.44, "resistivity_times_mean_free_path_1e-16_ohm_m2": 36.6, "lowest_plasma_frequency_eV": 2.08, "highest_plasma_frequency_eV": 2.5, "resistivity_times_mean_free_path_along_best_axis_1e-16_ohm_m2": 26.9, "resistivity_times_mean_free_path_along_worst_axis_1e-16_ohm_m2": 44.8}, "ground_state": {"method": "r²SCAN+rVV10", "program": "dft", "energy_above_hull_meV_per_atom": 14, "magnetic_order": "none"}, "notes_on_the_results": {"notes": ["The plasma frequency is 2.08 eV in the ab plane and 2.50 along c, with a root mean square of 2.23. On their own k-mesh, these sums have 0.46 states per eV and atom at the Fermi level.", "The resistivity times λ is 44.8 × 10⁻¹⁶ Ω m² in the ab plane and 26.9 along c, with a harmonic mean of 36.6."]}, "run_times": {"this_property": ["r²SCAN+rVV10 single point with band energies (8 atoms, 200 k-points, bands at 46 k-points): 20 s on 4 vCPUs (AMD EPYC).", "r²SCAN+rVV10 single point with band energies, 9 runs (8 atoms, 200 k-points): from 10 s (bands at 100 k-points) to 54 s (bands at 2,320 k-points) on 16 vCPUs (AMD EPYC), summing to 4.1 min.", "BoltzTraP2, band interpolation and Boltzmann transport, 4 runs (8 atoms, 5 bands): from 4 s (46 irreducible k-points) to 27 s (1,590 irreducible k-points) on 4 vCPUs (AMD EPYC), summing to 39 s.", "BoltzTraP2, band interpolation and Boltzmann transport (8 atoms, 5 bands, 4,641 irreducible k-points): 1.9 min on 32 vCPUs (AMD EPYC).", "Together these used 2.2 vCPU-hours."]}}